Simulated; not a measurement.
{"material": "amorphous Sb₃₀Ge₉Se₆₁", "nominal_atomic_percent": {"Ge": 9.0, "Sb": 30.0, "Se": 61.0}, "how_its_cells_were_made": "A learned potential (a NEP) cooled 6 melts of about 100 atoms (starting temperature 1200 K) at 0.7 K/ps, under 0.3 GPa, and another, PET-MAD, annealed them. VASP, in r²SCAN+rVV10 without spin, then relaxed each glass's atoms and volume at 0 K. The melts were cooled under a load, which was chosen to bring six trial glasses near their measured densities. So fast a quench leaves more disorder than a real glass has, and the composition may really crystallise or unmix.", "cell": "Number 4 of 6. One cell's values scatter about the glass's.", "atoms_in_the_cell": {"Ge": 9, "Sb": 30, "Se": 61}, "structure": {"method": "A learned potential's quench, last relaxed in r²SCAN+rVV10 by our DFT code.", "cubic_cell_side_angstrom": 14.423, "positions_angstrom": {"Ge": [[12.95, 4.58, 12.54], [1.56, 10.5, 12.23], [0.68, 2.02, 9.83], [8.17, 6.2, 9.1], [3.56, 3.71, 5.65], [4.6, 1.71, 8.43], [10.14, 13.83, 11.55], [11.48, 2.26, 4.3], [1.55, 6.07, 7.94]], "Sb": [[14.2, 12.92, 1.97], [7.4, 6.06, 2.57], [1.65, 9.84, 8.42], [1.19, 2.8, 13.57], [1.46, 5.96, 4.0], [11.47, 8.03, 7.86], [8.53, 5.05, 6.58], [5.38, 10.5, 11.89], [9.93, 1.51, 14.29], [4.42, 4.49, 1.22], [8.43, 11.34, 13.66], [6.83, 5.54, 12.8], [12.7, 10.11, 13.06], [3.61, 13.43, 0.13], [4.82, 7.64, 7.68], [5.51, 12.97, 9.35], [6.23, 9.85, 2.94], [6.38, 1.09, 2.4], [2.83, 12.29, 4.39], [10.54, 9.32, 4.38], [6.25, 12.71, 5.64], [5.01, 1.95, 12.08], [13.09, 3.58, 8.76], [0.64, 1.91, 3.41], [9.06, 0.63, 7.35], [14.24, 7.2, 0.89], [13.7, 13.15, 10.09], [9.94, 13.7, 3.58], [10.89, 5.28, 1.18], [12.75, 11.34, 6.4]], "Se": [[13.44, 3.23, 5.14], [1.61, 3.89, 7.0], [0.35, 0.23, 8.25], [11.85, 0.86, 2.37], [0.17, 13.93, 4.38], [9.28, 7.35, 1.37], [13.08, 10.77, 8.94], [1.67, 7.65, 6.23], [6.55, 1.0, 9.58], [11.25, 0.34, 5.88], [0.09, 12.02, 13.32], [0.13, 8.63, 11.93], [3.07, 1.7, 4.53], [7.14, 7.93, 4.42], [6.24, 12.7, 13.12], [10.08, 10.15, 6.83], [7.74, 3.87, 0.08], [2.14, 11.74, 10.29], [9.59, 3.13, 7.96], [1.15, 11.59, 6.54], [3.44, 9.83, 13.51], [0.03, 1.05, 11.84], [3.43, 14.34, 11.97], [12.85, 9.41, 1.1], [4.66, 1.41, 0.37], [11.4, 11.62, 3.19], [12.77, 6.2, 2.78], [9.22, 11.67, 11.19], [3.85, 14.07, 7.57], [1.63, 8.07, 2.63], [8.69, 1.22, 12.01], [0.8, 4.94, 12.03], [13.14, 3.12, 0.01], [7.34, 0.69, 5.35], [10.7, 6.33, 6.01], [4.09, 5.57, 4.33], [11.33, 14.35, 9.57], [9.62, 3.55, 3.87], [1.85, 4.48, 1.46], [7.16, 9.13, 13.18], [13.87, 6.05, 9.06], [11.6, 3.64, 10.84], [5.46, 3.42, 7.01], [3.17, 2.86, 9.99], [1.35, 0.35, 0.92], [4.27, 4.67, 12.95], [4.22, 10.13, 8.06], [5.18, 13.25, 2.66], [5.35, 6.97, 1.22], [11.69, 6.45, 13.33], [8.29, 14.24, 1.13], [1.77, 11.28, 2.3], [10.17, 7.23, 9.94], [7.52, 4.38, 10.57], [4.3, 10.02, 4.59], [7.44, 12.05, 7.87], [8.01, 11.42, 4.19], [3.21, 6.66, 9.52], [11.37, 13.78, 13.58], [6.72, 8.08, 9.37], [13.07, 9.07, 5.13]]}}, "density": {"method": "The volume that VASP's r²SCAN+rVV10 gave after the learned potential's quench.", "known_error": "It was about 4% under the measured density in 32 chalcogenide glasses and films.", "g_per_cm3": 5.05}, "thermal_conductivity": {"method": "Calculated by the harmonic theory of Allen and Feldman, in r²SCAN+rVV10 without spin, by our plane-wave PAW DFT code. That relaxed the cell's atoms again at its volume, to 0.003 eV/Å, and found its force constants by perturbation theory, at 300 eV and Γ. They were interpolated to 4×4×4 wavevectors, with the long-ranged forces of the Born charges. A mode's diffusivity sums its couplings to the others by the heat flux, and we gave that sum's delta function a Gaussian's standard deviation of 0.35 meV, which is four spacings of the lower half of the modes. The modes have Bose–Einstein statistics, and the structure is frozen at every temperature. Anharmonicity, the long free paths of sound waves, any electrons' heat and a film's interfaces are left out.", "known_error": "It usually reads low, and it failed its check on changes. For about 35 chalcogenide glasses and films at room temperature, it gave a median of about 0.75 of the measured value, and 0.6 to 1.15 for eight in ten. Most bulk selenides read about 0.7, as did Ge₂Sb₂Te₅, the best-measured film, while one laboratory's films and two Te-rich glasses mostly read high. It followed the changes among bulk Ge–Ga–Se glasses, but among like tellurides it did worse than assuming none. Other temperatures are unchecked, and many such glasses soften or crystallise below 600 K.", "at_300_k_w_per_m_k": 0.177, "along_x_y_and_z_at_300_k_w_per_m_k": [0.181, 0.167, 0.185], "by_temperature_w_per_m_k": {"100 K": 0.158, "150 K": 0.169, "200 K": 0.174, "250 K": 0.176, "300 K": 0.177, "400 K": 0.179, "500 K": 0.179, "600 K": 0.18}}, "dielectric_response": {"method": "Perturbation theory in r²SCAN+rVV10 by our DFT code, on one shifted k-point, with the ions' part from the harmonic modes at Γ. One soft mode can dominate that part in a cell.", "known_error": "These weren't checked against measurements, and defect levels in a quenched cell's gap can inflate them. In 99 chalcogenide cells the electronic constant was a median 6% above that of a method in VASP, and the static one 9%.", "electronic_dielectric_constant": 10.0, "static_dielectric_constant": 28.2, "mean_born_charges_e": {"Ge": 2.52, "Sb": 3.35, "Se": -2.02}}, "run_times": ["r²SCAN+rVV10 relaxation, perturbation theory with a field and Allen–Feldman sums in our DFT code (100 atoms): 1,222 s on 16 vCPUs (AMD EPYC)."]}